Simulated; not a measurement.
{"formula": "MgTe", "space_group": "Pmmn", "property": "refractive index and optical absorption", "method": {"name": "r²SCAN+rVV10 by independent particles, moved to HSE06's gap, without excitons, local fields, phonons or spin–orbit coupling", "program": "dft", "known_error": "In our tests on 54 crystals with direct gaps over 1.2 eV, it missed the refractive index measured below the gap by 3% on average, while Abbe numbers were about a quarter too high, and absorption near the edge was often only half the measured."}, "notes": ["If p, d or f levels of Te form a band edge, spin–orbit coupling mixes them, which can shrink the spread between polarisations.", "The onsets share the error of HSE06's gap. In our tests on 150 semiconductors to which it gave 1 to 4 eV, HSE06 missed the measured gap by 0.3 eV on average, and was up to about 1 eV too narrow in ionic ones.", "The remaining notes are on the crystal's structure and ground state.", "The gap in r²SCAN+rVV10 is typically 20 to 30% too narrow, by our tests.", "With spin–orbit coupling a gap in r²SCAN+rVV10 is usually too narrow, so it needn't be nearer the real one than the gap without."], "caution": "Some of these results are doubtful; see the notes after them.", "values": {"refractive_index_at_long_wavelengths": 2.24, "electronic_permittivity": 5.03, "refractive_index_at_589_nm": 2.38, "refractive_index_at_589_nm_by_polarisation": {"along a": 2.37, "along b": 2.42, "along c": 2.35}, "birefringence_at_long_wavelengths": 0.06, "birefringence_at_589_nm": 0.073, "abbe_number": 12, "onset_of_direct_absorption_at_1_per_μm_eV": 3.38, "onset_above_band_gap_eV": 0.14, "onset_of_direct_absorption_at_10_per_μm_eV": 4.04, "direct_absorption_at_589_nm_per_μm": 0, "efficiency_of_an_ideal_solar_cell_0.5_μm_thick_by_direct_absorption_percent": 2.0}, "structure": {"origin_choice": 2, "cell": {"a": 4.537, "b": 14.079, "c": 6.589}, "sites": [["Mg", "2a", 0.25, 0.25, 0.0565], ["Mg", "4e", 0.25, 0.5986, 0.4511], ["Te", "2b", 0.25, 0.75, 0.1831], ["Te", "4e", 0.25, 0.0892, 0.3012]], "relaxed_in": "r²SCAN+rVV10", "starting_structure": "a calculated one from the Alexandria database"}, "ground_state": {"method": "r²SCAN+rVV10", "program": "dft", "energy_above_hull_meV_per_atom": 75, "magnetic_order": "none"}, "notes_on_the_results": {"notes": ["Every transition is moved up by 0.23 eV, which makes the least direct gap 3.24 eV, as in HSE06. That is also its band gap.", "The transition across r²SCAN+rVV10's least direct gap, at Γ, is allowed: its Kane energy 2|p|²/m is 3.59 eV, as a mean over polarisations (11 along a, 0.00 along b and 0.00 along c). Another strong transition lies only 0.14 eV higher, and isn't counted.", "Some polarisation reaches 1 per μm at 3.26 eV, and at 3.54 eV all of them do, a spread of 0.27 eV. By axis, it is first reached at 3.26 eV along a, 3.54 eV along b and 3.40 eV along c.", "Up to 10 eV, the mean ε₂, smoothed by 0.1 eV, has a peak of 13 at 5.1 eV.", "Spin–orbit coupling, which is left out, narrows the least direct gap by 0.23 eV, and may move the onsets by as much.", "The remaining notes are on the crystal's structure and ground state.", "The crystal lies 75 meV per atom above another structure of this formula, a measured one (COD 1538744) in space group P6_3mc."]}, "run_times": {"this_property": ["HSE06 single point with band energies (12 atoms, 18 k-points, bands at 7 k-points): 15 s on 16 vCPUs (AMD EPYC).", "r²SCAN+rVV10 single point with independent-particle optics (12 atoms, 36 k-points, 150 bands, k·p interpolation between the k-points): 74 s on 4 vCPUs (AMD EPYC).", "r²SCAN+rVV10 single point with independent-particle optics (12 atoms, 36 k-points, 1 k-point for the optics, 30 empty bands): 37 s on 4 vCPUs (AMD EPYC).", "Together these used 11 vCPU-minutes."]}}